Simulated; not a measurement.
{"material": "amorphous Hf₅₉Al₂₉Zr₁₂ oxide", "nominal_atomic_percent": {"Al": 10.16, "Hf": 20.67, "O": 64.97, "Zr": 4.2}, "how_its_cells_were_made": "The learned potential PET-MAD-S 1.6 cooled 6 melts of about 98 atoms (starting temperature 4100 to 4500 K) at 91 to 270 K/ps, with its pressure corrected to DFT's, to 45% of their starting temperature, and then to 300 K in a few ps. VASP, in r²SCAN+rVV10 without spin, then relaxed each glass's atoms and volume at 0 K. Springs kept the hot anions from pairing. So fast a quench leaves more disorder than a real glass has, and the composition may really crystallise or unmix.", "cell": "Number 2 of 6. One cell's values scatter about the glass's.", "atoms_in_the_cell": {"Al": 10, "Hf": 20, "O": 63, "Zr": 4}, "structure": {"method": "A learned potential's quench, last relaxed in r²SCAN+rVV10 by our DFT code.", "cubic_cell_side_angstrom": 10.462, "positions_angstrom": {"Al": [[0.45, 4.68, 2.81], [3.31, 6.09, 3.6], [0.04, 1.01, 4.06], [0.95, 8.47, 3.39], [10.23, 5.49, 5.55], [4.01, 8.87, 3.35], [2.83, 4.81, 7.02], [3.68, 7.31, 8.88], [8.98, 6.92, 3.41], [5.29, 4.84, 9.17]], "Hf": [[5.14, 10.45, 8.49], [5.01, 8.41, 6.01], [5.77, 4.05, 1.59], [7.77, 5.82, 7.13], [6.19, 7.56, 0.73], [0.41, 0.15, 8.5], [0.09, 1.96, 0.79], [7.42, 2.44, 9.21], [3.0, 9.48, 0.71], [2.46, 0.46, 5.97], [0.24, 3.26, 7.62], [10.16, 8.65, 6.05], [8.04, 9.05, 9.14], [8.17, 3.49, 4.8], [0.71, 6.73, 8.77], [3.12, 2.93, 3.89], [5.55, 0.89, 1.86], [10.16, 8.66, 0.71], [7.45, 9.44, 3.29], [2.95, 2.13, 9.64]], "O": [[8.86, 3.07, 0.0], [3.32, 0.78, 7.8], [4.48, 3.83, 10.37], [0.18, 7.13, 4.49], [5.4, 2.18, 8.32], [4.79, 5.5, 2.76], [6.87, 2.25, 5.91], [0.25, 3.9, 1.29], [4.32, 6.69, 4.95], [3.45, 9.4, 5.07], [7.07, 4.17, 3.24], [1.3, 9.24, 1.8], [6.55, 7.13, 6.14], [5.68, 8.77, 4.04], [6.57, 9.62, 1.5], [1.64, 1.71, 4.3], [3.8, 10.4, 2.47], [9.1, 4.29, 6.54], [2.13, 2.13, 0.99], [7.27, 7.23, 2.88], [3.57, 4.19, 5.4], [9.15, 9.79, 7.46], [9.62, 5.79, 2.3], [10.13, 4.12, 4.24], [9.96, 6.8, 6.93], [4.45, 8.11, 1.58], [1.88, 0.01, 9.84], [0.17, 6.69, 0.25], [10.2, 4.93, 8.95], [2.37, 3.47, 8.14], [5.01, 6.5, 9.71], [6.79, 0.82, 3.43], [6.06, 10.07, 6.61], [7.03, 5.45, 0.69], [9.54, 8.53, 2.75], [4.64, 2.66, 2.63], [9.57, 0.04, 10.26], [1.28, 9.34, 7.04], [7.17, 0.46, 8.71], [4.36, 0.53, 10.37], [9.15, 1.64, 5.0], [6.06, 8.87, 9.6], [10.33, 8.53, 9.1], [4.56, 4.78, 7.59], [0.67, 9.82, 4.56], [2.56, 7.67, 3.32], [8.92, 2.03, 7.87], [4.21, 8.62, 7.84], [8.25, 8.07, 0.45], [2.15, 4.79, 3.24], [0.73, 2.09, 9.28], [2.53, 6.36, 7.92], [7.88, 7.17, 8.51], [1.14, 4.74, 6.38], [8.46, 9.42, 5.12], [4.0, 1.76, 5.35], [8.44, 5.99, 4.87], [6.51, 2.28, 0.71], [2.48, 7.88, 10.0], [0.81, 1.41, 6.82], [6.51, 4.59, 5.75], [6.98, 4.41, 8.57], [9.97, 1.06, 2.43]], "Zr": [[5.13, 3.09, 6.49], [9.19, 5.09, 0.38], [6.23, 6.03, 4.28], [7.9, 0.61, 6.38]]}}, "density": {"method": "The volume that VASP's r²SCAN+rVV10 gave after the learned potential's quench.", "known_error": "It was 4% from the measured density (root mean square) in 45 oxide glasses and dense films.", "g_per_cm3": 7.56}, "thermal_conductivity": {"method": "Calculated by the harmonic theory of Allen and Feldman, in r²SCAN+rVV10 without spin, by our plane-wave PAW DFT code. That relaxed the cell's atoms again at its volume, to 0.003 eV/Å, and found its force constants by perturbation theory, at 500 eV and Γ. They were interpolated to 4×4×4 wavevectors, with the long-ranged forces of the Born charges. A mode's diffusivity sums its couplings to the others by the heat flux, and we gave that sum's delta function a Gaussian's standard deviation of 1.3 meV, which is four spacings of the lower half of the modes. The modes have Bose–Einstein statistics, and the structure is frozen at every temperature. Anharmonicity, the long free paths of sound waves, any electrons' heat and a film's interfaces are left out.", "known_error": "It usually reads low, and it failed its check on films. For about 55 bulk oxide glasses at room temperature, it gave a median 0.8 of the measured value, and 0.65 to 1.1 for eight in ten. About a quarter of those were measured as diffusivities, which we multiplied by our own heat capacities. For 19 oxide and nitride films the median was 0.8 too, but that range was 0.5 to 1.6, and it predicted the changes between one laboratory's films no better than assuming none. In–Zn and In–Ga–Zn oxides read 0.45 to 0.75, and no oxide of Hf or Zr could be checked. Other temperatures are nearly unchecked, and the cold values can be much lower still, as Si₃N₄'s was at 100 K.", "at_300_k_w_per_m_k": 0.893, "along_x_y_and_z_at_300_k_w_per_m_k": [0.911, 0.908, 0.861], "by_temperature_w_per_m_k": {"100 K": 0.391, "150 K": 0.568, "200 K": 0.71, "250 K": 0.816, "300 K": 0.893, "400 K": 0.992, "500 K": 1.05, "600 K": 1.08}}, "dielectric_response": {"method": "Perturbation theory in r²SCAN+rVV10 by our DFT code, on a shifted 2×2×2 mesh, with the ions' part from the harmonic modes at Γ. One soft mode can dominate that part in a cell.", "known_error": "These weren't themselves checked against measurements. In 356 oxide cells both constants were a median 2% above those of a method in VASP, whose static constant erred by about 25% against measured oxides. That one was 1.6 to 1.8 times too high for five of nine films with much La or Zr, and only 0.4 to 0.6 of the four highest measured constants, those of Nb₂O₅, SrTa₂O₆, LaLuO₃ and a bismuth borate.", "electronic_dielectric_constant": 4.06, "static_dielectric_constant": 19.6, "mean_born_charges_e": {"Al": 3.03, "Hf": 4.9, "O": -2.34, "Zr": 4.85}}, "notes_on_the_results": {"remarks": ["1 of the 6 melts showed Bragg peaks at first, and ended amorphous only when cooled again, faster."]}, "run_times": ["r²SCAN+rVV10 relaxation, perturbation theory with a field and Allen–Feldman sums in our DFT code (97 atoms): 568 s on 16 vCPUs (AMD EPYC)."]}